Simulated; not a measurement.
{"formula": "Ra2AmSbO6", "space_group": "R-3m", "property": "magnetic ordering temperature, exchange couplings and magnons", "method": {"name": "r²SCAN fit to collinear orders' energies, with a classical Monte Carlo", "program": "The DFT code and UppASD 6.0.2", "known_error": "Our tests had too few crystals with such spins to give its error."}, "notes": ["These values belong to the calculated collinear order, which may well not be the real one, and another order would have others.", "The couplings are from the energies of collinear orders, with the relaxed crystal held. 12 runs were made, in cells of up to 40 atoms. The k-meshes have 32 to 75 points.", "The Curie–Weiss temperature is much rougher than an ordering temperature, and can have the wrong sign where couplings compete.", "With the same couplings, quantum spins S would have mean-field and Curie–Weiss temperatures (S + 1)/S times as large as these classical ones.", "The remaining notes are on the crystal's structure and ground state.", "Nearly all the compounds of Am and Ra from which the hull is built are copies of like elements' compounds, so a missing competing phase is likelier than usual.", "A partly filled 5f shell has several states in r²SCAN, and a calculation can end in one that is up to 0.1 eV per atom above the lowest, with another gap and another ranking of the magnetic orders. In our tests against measurement, r²SCAN bound trivalent americium too weakly, by about 0.8 eV for each Am atom, and tetravalent by 0.4. So it can make americium divalent where it really isn't.", "The ground state's moments on americium are the spins alone, without the orbital moments that spin–orbit coupling brings. In trivalent americium, the usual kind, the orbital moment cancels the spin, so americium may really have no moment.", "r²SCAN puts the filled 5f levels of americium too high and the empty ones too low, so the real gap may be much wider than r²SCAN's, as it was by 1.5 to 2 eV in our tests of three dioxides.", "The ground state's two gaps alone don't show whether spin–orbit coupling has inverted the bands.", "With spin–orbit coupling a gap in r²SCAN is usually too narrow, unless the bands are inverted, so it needn't be nearer the real one than the gap without.", "r²SCAN can choose the wrong magnetic order, or give one to a crystal that really has none."], "caution": "Some of these results are doubtful; see the notes after them.", "values": {"curie_temperature_K": null}, "structure": {"cell": {"a": 6.132, "c": 14.922}, "sites": [["Ra", "6c", 0, 0, 0.2503], ["Am", "3a", 0, 0, 0], ["Sb", "3b", 0, 0, 0.5], ["O", "18h", 0.1543, 0.8457, 0.5775]], "relaxed_in": "r²SCAN", "starting_structure": "a guess, made by putting other elements into another crystal's structure, with its cell estimated from like compounds, by learned potentials and a fit to DFT's volumes"}, "ground_state": {"method": "r²SCAN", "program": "dft", "energy_above_hull_meV_per_atom": 0, "magnetic_order": "ferromagnetic", "kind_of_order_is_decided_in_this_method": false}, "notes_on_the_results": {"notes": ["The fit is too poor for any of the figures below to be given as a value. Such a misfit comes from couplings of more than two spins, from orbitals that are filled differently in different orders, or from longer couplings than could be fitted.", "They are fitted to E = −Σ J e·e over pairs of unit vectors, so a positive J favours parallel spins. There are 3 couplings, out to 8.7 Å, which take in those of longer bonds. Of the couplings, 1 is too small to tell from none, and taken as none. The fit misses the energies by 18 meV per spin, where those energies span 100 meV per spin. The spins are Am 6.0 μB, by the orders' net moments. Spin–orbit coupling is left out, and the functional describes the f moments of Am badly, so what follows may be far from the truth.", "The chief couplings in meV, each with the first atom's number of such neighbours: Am–Am +12.5 (6 at 6.11 Å), −10.0 (6 at 6.13 Å).", "All of one atom's couplings add up to: Am +14.8 meV.", "Cooled in UppASD, the model ends in a spiral or canted state, 15 meV per spin below this order. That gain is 67.7% of the cooled state's energy. In that state the Am–Am pairs at 6.11 Å that are parallel in this order have a mean cosine of +0.41, and the Am–Am pairs at 6.13 Å that are parallel in this order have a mean cosine of −0.25. The gain is under twice what the fit misses its own energies by, so it doesn't show which state is really lower.", "In a classical Monte Carlo (UppASD) the cooled state orders at 58 K, against 176 K in mean field. That state isn't the collinear order that was calculated. In one direction the order has next to no stiffness, so the Monte Carlo's figure depends much on the shape of the sample that was simulated, and isn't given as a value. The Curie–Weiss temperature is +57 K for these classical spins.", "The remaining notes are on the crystal's structure and ground state.", "The crystal's structure is within 0.1 Å of space group Fm-3m.", "The crystal's relaxation began in space group R-3 with 10 atoms in the primitive cell, and ended within 0.03 Å of the higher symmetry of space group R-3m.", "The magnetic order is undecided, since the lowest states are too close to rank with confidence.", "The gap depends on the order: in r²SCAN and on the same k-points, another state, with opposed spins and no net moment, has a gap that is 0.23 eV wider."]}, "run_times": {"this_property": ["r²SCAN single point, 12 runs (spin-polarised): from 21 s (20 atoms, 64 k-points) to 6.7 min (40 atoms, 36 k-points) on 16 vCPUs (Intel Xeon), summing to 38 min.", "UppASD, classical Heisenberg Monte Carlo temperature scan with the model's ground state (1 spin and 6 couplings per cell, supercells of some thousands of spins): 41 s on 16 vCPUs (AMD EPYC).", "Together these used 10 vCPU-hours."]}}